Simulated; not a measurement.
{"series": "Core levels of the products of the adsorption of SiHCl3 on bare oxides", "what_changes": "the oxide", "about": "These values are gathered from the members' own records, and the series may have further members that aren't given here. A pair of members is compared in the methods that have both. The methods disagree on it if two put it in opposite orders, each by more than any stated margin, and it's otherwise too close to tell if one is within that margin. Signs are counted likewise. A percentage is null where the mean size is within the margin. Agreement between methods doesn't show that they're right.", "quantities": [{"quantity": "Si 2p3/2 binding energy from the clean face's vacuum level, in eV", "methods_and_checks": ["Plane-wave PAW DFT in VASP 6.6.1, as the difference of total energies with and without a core hole, corrected on a surface for the hole's periodic images. Each functional takes the same structure, which r²SCAN+rVV10 in our DFT code relaxed, mostly from a learned potential's proposal. Each element's binding energies are tied to one measured line, so the functionals' agreement on their size shows little, and it's their changes between members that test them. The runs have a frozen core, and on our test molecules r²SCAN's 2p shifts of Al, Si, P and S were on average 6 to 7% larger than all-electron PySCF's, by up to 0.6 eV, and some metals' were off by as large a share or more. A small shift whose initial- and final-state parts nearly cancel can be off by a larger one. A member with unlike atoms of an element gives the sort that its note names. Unless the quantity names an element, that atom can be of another element from one member to the next, as the one that binds comes first. Outside metals each face has its own zero, its vacuum level, so a change of binding energy between faces includes that of their potentials, and spectra wouldn't show it as it stands. Members can differ in their site and coverage, and their own records have the known errors."], "members": [{"member": "bare α-Al₂O₃(0001)", "note": "2p3/2 of Si in Cl2HSi, bonded to H and 2 Cl, and to O of the surface; its sort is unchecked against measurements", "r²SCAN": 108.48, "HSE06": 108.56, "PBEsol": 108.28}, {"member": "bare anatase TiO₂(101)", "note": "2p3/2 of Si in Cl2HSi, bonded to H and 2 Cl, and to O of the surface; its sort is unchecked against measurements", "r²SCAN": 108.2, "HSE06": 108.33, "PBEsol": 107.98}, {"member": "bare Cu₂O(111)", "note": "2p3/2 of Si in Cl2HSi, bonded to H and 2 Cl, and to O of the surface; its own record has a doubt; its sort is unchecked against measurements. Its energy was slow to settle, probably as electrons drifted into a level that the hole pulls down, so every functional's value may include some or all of that transfer.", "r²SCAN": 108.08, "HSE06": 108.28, "PBEsol": 107.88}, {"member": "bare β-Ga₂O₃(010)", "note": "2p3/2 of Si in Cl2HSi, bonded to H and 2 Cl, and to O of the surface; its sort is unchecked against measurements", "r²SCAN": 109.15, "HSE06": 109.23, "PBEsol": 108.9}, {"member": "bare monoclinic ZrO₂(-111)", "note": "2p3/2 of Si in Cl2HSi, bonded to H and 2 Cl, and to O of the surface; its sort is unchecked against measurements", "r²SCAN": 108.19, "HSE06": 108.31, "PBEsol": 108.0}, {"member": "bare bixbyite In₂O₃(111)", "note": "2p3/2 of Si in Cl2HSi, bonded to H and 2 Cl, and to O of the surface; its sort is unchecked against measurements", "r²SCAN": 108.27, "HSE06": 108.33, "PBEsol": 108.06}, {"member": "bare hexagonal La₂O₃(0001)", "note": "2p3/2 of Si in Cl2HSi, bonded to H and 2 Cl, and to O of the surface; its own record has a doubt; its sort is unchecked against measurements. Its energy was slow to settle, as La₂O₃'s is without a hole too.", "r²SCAN": 107.3, "HSE06": 107.41, "PBEsol": 107.1}], "agreement": {"margin": 0.1, "all methods": {"on_each_member's_sign": {"agree": 7, "disagree": 0}, "on_each_pair's_order": {"agree": 15, "disagree": 0, "too_close_to_tell": 6}}, "HSE06 against r²SCAN": {"on_each_member's_sign": {"agree": 7, "disagree": 0}, "on_each_pair's_order": {"agree": 15, "disagree": 0, "too_close_to_tell": 6}, "mean_difference": 0.111, "mean_absolute_difference_as_percent_of_the_mean_size": 0.1, "mean_absolute_difference_in_changes_between_members_as_percent_of_their_mean_size": 8.7}, "PBEsol against r²SCAN": {"on_each_member's_sign": {"agree": 7, "disagree": 0}, "on_each_pair's_order": {"agree": 17, "disagree": 0, "too_close_to_tell": 4}, "mean_difference": -0.21, "mean_absolute_difference_as_percent_of_the_mean_size": 0.2, "mean_absolute_difference_in_changes_between_members_as_percent_of_their_mean_size": 3.6}}}, {"quantity": "shift from free SiHCl3's Si bonded to H and 3 Cl, in eV", "methods_and_checks": ["Plane-wave PAW DFT in VASP 6.6.1, as the difference of total energies with and without a core hole, corrected on a surface for the hole's periodic images. Each functional takes the same structure, which r²SCAN+rVV10 in our DFT code relaxed, mostly from a learned potential's proposal. Each element's binding energies are tied to one measured line, so the functionals' agreement on their size shows little, and it's their changes between members that test them. The runs have a frozen core, and on our test molecules r²SCAN's 2p shifts of Al, Si, P and S were on average 6 to 7% larger than all-electron PySCF's, by up to 0.6 eV, and some metals' were off by as large a share or more. A small shift whose initial- and final-state parts nearly cancel can be off by a larger one. A member with unlike atoms of an element gives the sort that its note names. Unless the quantity names an element, that atom can be of another element from one member to the next, as the one that binds comes first. Outside metals each face has its own zero, its vacuum level, so a change of binding energy between faces includes that of their potentials, and spectra wouldn't show it as it stands. Members can differ in their site and coverage, and their own records have the known errors."], "members": [{"member": "bare α-Al₂O₃(0001)", "note": "2p3/2 of Si in Cl2HSi, bonded to H and 2 Cl, and to O of the surface; counted from free SiHCl3's Si bonded to H and 3 Cl; its sort is unchecked against measurements", "r²SCAN": -1.07, "HSE06": -1.04, "PBEsol": -1.1}, {"member": "bare anatase TiO₂(101)", "note": "2p3/2 of Si in Cl2HSi, bonded to H and 2 Cl, and to O of the surface; counted from free SiHCl3's Si bonded to H and 3 Cl; its sort is unchecked against measurements", "r²SCAN": -1.35, "HSE06": -1.28, "PBEsol": -1.41}, {"member": "bare Cu₂O(111)", "note": "2p3/2 of Si in Cl2HSi, bonded to H and 2 Cl, and to O of the surface; counted from free SiHCl3's Si bonded to H and 3 Cl; its own record has a doubt; its sort is unchecked against measurements. Its energy was slow to settle, probably as electrons drifted into a level that the hole pulls down, so every functional's value may include some or all of that transfer.", "r²SCAN": -1.46, "HSE06": -1.33, "PBEsol": -1.5}, {"member": "bare β-Ga₂O₃(010)", "note": "2p3/2 of Si in Cl2HSi, bonded to H and 2 Cl, and to O of the surface; counted from free SiHCl3's Si bonded to H and 3 Cl; its sort is unchecked against measurements", "r²SCAN": -0.4, "HSE06": -0.37, "PBEsol": -0.48}, {"member": "bare monoclinic ZrO₂(-111)", "note": "2p3/2 of Si in Cl2HSi, bonded to H and 2 Cl, and to O of the surface; counted from free SiHCl3's Si bonded to H and 3 Cl; its sort is unchecked against measurements", "r²SCAN": -1.36, "HSE06": -1.3, "PBEsol": -1.39}, {"member": "bare bixbyite In₂O₃(111)", "note": "2p3/2 of Si in Cl2HSi, bonded to H and 2 Cl, and to O of the surface; counted from free SiHCl3's Si bonded to H and 3 Cl; its sort is unchecked against measurements", "r²SCAN": -1.28, "HSE06": -1.28, "PBEsol": -1.33}, {"member": "bare hexagonal La₂O₃(0001)", "note": "2p3/2 of Si in Cl2HSi, bonded to H and 2 Cl, and to O of the surface; counted from free SiHCl3's Si bonded to H and 3 Cl; its own record has a doubt; its sort is unchecked against measurements. Its energy was slow to settle, as La₂O₃'s is without a hole too.", "r²SCAN": -2.25, "HSE06": -2.2, "PBEsol": -2.28}], "agreement": {"margin": 0.1, "all methods": {"on_each_member's_sign": {"agree": 7, "disagree": 0}, "on_each_pair's_order": {"agree": 15, "disagree": 0, "too_close_to_tell": 6}}, "HSE06 against r²SCAN": {"on_each_member's_sign": {"agree": 7, "disagree": 0}, "on_each_pair's_order": {"agree": 15, "disagree": 0, "too_close_to_tell": 6}, "mean_difference": 0.0529, "mean_absolute_difference_as_percent_of_the_mean_size": 4.0, "mean_absolute_difference_in_changes_between_members_as_percent_of_their_mean_size": 7.8}, "PBEsol against r²SCAN": {"on_each_member's_sign": {"agree": 7, "disagree": 0}, "on_each_pair's_order": {"agree": 16, "disagree": 0, "too_close_to_tell": 5}, "mean_difference": -0.0457, "mean_absolute_difference_as_percent_of_the_mean_size": 3.5, "mean_absolute_difference_in_changes_between_members_as_percent_of_their_mean_size": 3.6}}}, {"quantity": "Cl 2p3/2 binding energy from the clean face's vacuum level, in eV", "methods_and_checks": ["Plane-wave PAW DFT in VASP 6.6.1, as the difference of total energies with and without a core hole, corrected on a surface for the hole's periodic images. Each functional takes the same structure, which r²SCAN+rVV10 in our DFT code relaxed, mostly from a learned potential's proposal. Each element's binding energies are tied to one measured line, so the functionals' agreement on their size shows little, and it's their changes between members that test them. The runs have a frozen core, and on our test molecules r²SCAN's 2p shifts of Al, Si, P and S were on average 6 to 7% larger than all-electron PySCF's, by up to 0.6 eV, and some metals' were off by as large a share or more. A small shift whose initial- and final-state parts nearly cancel can be off by a larger one. A member with unlike atoms of an element gives the sort that its note names. Unless the quantity names an element, that atom can be of another element from one member to the next, as the one that binds comes first. Outside metals each face has its own zero, its vacuum level, so a change of binding energy between faces includes that of their potentials, and spectra wouldn't show it as it stands. Members can differ in their site and coverage, and their own records have the known errors."], "members": [{"member": "bare α-Al₂O₃(0001)", "note": "2p3/2 of Cl in Cl2HSi, bonded to Si, and to Al of the surface; its sort is unchecked against measurements", "r²SCAN": 205.94, "HSE06": 205.92, "PBEsol": 205.86}, {"member": "bare anatase TiO₂(101)", "note": "2p3/2 of Cl, bonded to Ti of the surface; its sort is unchecked against measurements", "r²SCAN": 203.21, "HSE06": 203.28, "PBEsol": 203.25}, {"member": "bare Cu₂O(111)", "note": "2p3/2 of Cl, bonded to Cu of the surface; its own record has a doubt; its sort is unchecked against measurements", "r²SCAN": 203.13, "HSE06": 203.1, "PBEsol": 203.22}, {"member": "bare β-Ga₂O₃(010)", "note": "2p3/2 of Cl, bonded to 2 Ga of the surface; its sort is unchecked against measurements", "r²SCAN": 205.47, "HSE06": 205.49, "PBEsol": 205.45}, {"member": "bare monoclinic ZrO₂(-111)", "note": "2p3/2 of Cl, bonded to 2 Zr of the surface; its sort is unchecked against measurements", "r²SCAN": 203.33, "HSE06": 203.35, "PBEsol": 203.4}, {"member": "bare bixbyite In₂O₃(111)", "note": "2p3/2 of Cl, bonded to 2 In of the surface; its sort is unchecked against measurements", "r²SCAN": 203.37, "HSE06": 203.33, "PBEsol": 203.4}, {"member": "bare hexagonal La₂O₃(0001)", "note": "2p3/2 of Cl, bonded to 2 La of the surface; its own record has a doubt; its sort is unchecked against measurements. Its energy was slow to settle, as La₂O₃'s is without a hole too.", "r²SCAN": 202.38, "HSE06": 202.4, "PBEsol": 202.44}], "agreement": {"margin": 0.1, "all methods": {"on_each_member's_sign": {"agree": 7, "disagree": 0}, "on_each_pair's_order": {"agree": 17, "disagree": 0, "too_close_to_tell": 4}}, "HSE06 against r²SCAN": {"on_each_member's_sign": {"agree": 7, "disagree": 0}, "on_each_pair's_order": {"agree": 17, "disagree": 0, "too_close_to_tell": 4}, "mean_difference": 0.00571, "mean_absolute_difference_as_percent_of_the_mean_size": 0.0, "mean_absolute_difference_in_changes_between_members_as_percent_of_their_mean_size": 3.0}, "PBEsol against r²SCAN": {"on_each_member's_sign": {"agree": 7, "disagree": 0}, "on_each_pair's_order": {"agree": 19, "disagree": 0, "too_close_to_tell": 2}, "mean_difference": 0.0271, "mean_absolute_difference_as_percent_of_the_mean_size": 0.0, "mean_absolute_difference_in_changes_between_members_as_percent_of_their_mean_size": 4.6}}}, {"quantity": "shift from free SiHCl3's Cl bonded to Si, in eV", "methods_and_checks": ["Plane-wave PAW DFT in VASP 6.6.1, as the difference of total energies with and without a core hole, corrected on a surface for the hole's periodic images. Each functional takes the same structure, which r²SCAN+rVV10 in our DFT code relaxed, mostly from a learned potential's proposal. Each element's binding energies are tied to one measured line, so the functionals' agreement on their size shows little, and it's their changes between members that test them. The runs have a frozen core, and on our test molecules r²SCAN's 2p shifts of Al, Si, P and S were on average 6 to 7% larger than all-electron PySCF's, by up to 0.6 eV, and some metals' were off by as large a share or more. A small shift whose initial- and final-state parts nearly cancel can be off by a larger one. A member with unlike atoms of an element gives the sort that its note names. Unless the quantity names an element, that atom can be of another element from one member to the next, as the one that binds comes first. Outside metals each face has its own zero, its vacuum level, so a change of binding energy between faces includes that of their potentials, and spectra wouldn't show it as it stands. Members can differ in their site and coverage, and their own records have the known errors."], "members": [{"member": "bare α-Al₂O₃(0001)", "note": "2p3/2 of Cl in Cl2HSi, bonded to Si, and to Al of the surface; counted from free SiHCl3's Cl bonded to Si; its sort is unchecked against measurements", "r²SCAN": -0.67, "HSE06": -0.68, "PBEsol": -0.73}, {"member": "bare anatase TiO₂(101)", "note": "2p3/2 of Cl, bonded to Ti of the surface; counted from free SiHCl3's Cl bonded to Si; its sort is unchecked against measurements", "r²SCAN": -3.39, "HSE06": -3.32, "PBEsol": -3.34}, {"member": "bare Cu₂O(111)", "note": "2p3/2 of Cl, bonded to Cu of the surface; counted from free SiHCl3's Cl bonded to Si; its own record has a doubt; its sort is unchecked against measurements", "r²SCAN": -3.47, "HSE06": -3.49, "PBEsol": -3.37}, {"member": "bare β-Ga₂O₃(010)", "note": "2p3/2 of Cl, bonded to 2 Ga of the surface; counted from free SiHCl3's Cl bonded to Si; its sort is unchecked against measurements", "r²SCAN": -1.13, "HSE06": -1.1, "PBEsol": -1.14}, {"member": "bare monoclinic ZrO₂(-111)", "note": "2p3/2 of Cl, bonded to 2 Zr of the surface; counted from free SiHCl3's Cl bonded to Si; its sort is unchecked against measurements", "r²SCAN": -3.28, "HSE06": -3.25, "PBEsol": -3.19}, {"member": "bare bixbyite In₂O₃(111)", "note": "2p3/2 of Cl, bonded to 2 In of the surface; counted from free SiHCl3's Cl bonded to Si; its sort is unchecked against measurements", "r²SCAN": -3.23, "HSE06": -3.26, "PBEsol": -3.19}, {"member": "bare hexagonal La₂O₃(0001)", "note": "2p3/2 of Cl, bonded to 2 La of the surface; counted from free SiHCl3's Cl bonded to Si; its own record has a doubt; its sort is unchecked against measurements. Its energy was slow to settle, as La₂O₃'s is without a hole too.", "r²SCAN": -4.22, "HSE06": -4.19, "PBEsol": -4.15}], "agreement": {"margin": 0.1, "all methods": {"on_each_member's_sign": {"agree": 7, "disagree": 0}, "on_each_pair's_order": {"agree": 17, "disagree": 0, "too_close_to_tell": 4}}, "HSE06 against r²SCAN": {"on_each_member's_sign": {"agree": 7, "disagree": 0}, "on_each_pair's_order": {"agree": 17, "disagree": 0, "too_close_to_tell": 4}, "mean_difference": 0.0143, "mean_absolute_difference_as_percent_of_the_mean_size": 1.1, "mean_absolute_difference_in_changes_between_members_as_percent_of_their_mean_size": 2.8}, "PBEsol against r²SCAN": {"on_each_member's_sign": {"agree": 7, "disagree": 0}, "on_each_pair's_order": {"agree": 19, "disagree": 0, "too_close_to_tell": 2}, "mean_difference": 0.04, "mean_absolute_difference_as_percent_of_the_mean_size": 2.2, "mean_absolute_difference_in_changes_between_members_as_percent_of_their_mean_size": 4.6}}}, {"quantity": "shift from the substrate's own line, of a surface atom that the species has changed, in eV", "methods_and_checks": ["Plane-wave PAW DFT in VASP 6.6.1, as the difference of total energies with and without a core hole, corrected on a surface for the hole's periodic images. Each functional takes the same structure, which r²SCAN+rVV10 in our DFT code relaxed, mostly from a learned potential's proposal. Each element's binding energies are tied to one measured line, so the functionals' agreement on their size shows little, and it's their changes between members that test them. The runs have a frozen core, and on our test molecules r²SCAN's 2p shifts of Al, Si, P and S were on average 6 to 7% larger than all-electron PySCF's, by up to 0.6 eV, and some metals' were off by as large a share or more. A small shift whose initial- and final-state parts nearly cancel can be off by a larger one. A member with unlike atoms of an element gives the sort that its note names. Unless the quantity names an element, that atom can be of another element from one member to the next, as the one that binds comes first. Outside metals each face has its own zero, its vacuum level, so a change of binding energy between faces includes that of their potentials, and spectra wouldn't show it as it stands. Members can differ in their site and coverage, and their own records have the known errors."], "members": [{"member": "bare α-Al₂O₃(0001)", "note": "1s of surface O bonded to Al, and to Si of the species; its sort is unchecked against measurements", "r²SCAN": 1.48, "HSE06": 1.5, "PBEsol": 1.38}, {"member": "bare anatase TiO₂(101)", "note": "2p3/2 of surface Ti bonded to 5 O, and to Cl of the species; the mean of 2 at -0.16 and 1 at 0.19 in r²SCAN; its sort is unchecked against measurements", "r²SCAN": -0.04, "HSE06": -0.09, "PBEsol": -0.05}, {"member": "bare Cu₂O(111)", "note": "2p3/2 of surface Cu bonded to O, and to Cl of the species; the mean of 1 at 0.35 and 1 at 0.32 in r²SCAN; its own record has a doubt; its sort is unchecked against measurements", "r²SCAN": 0.33, "HSE06": 0.38, "PBEsol": 0.33}, {"member": "bare β-Ga₂O₃(010)", "note": "2p3/2 of surface Ga bonded to 3 O, and to Cl of the species; the mean of 2 at 0.18 and 1 at 0.98 in r²SCAN; its sort is unchecked against measurements", "r²SCAN": 0.45, "HSE06": 0.44, "PBEsol": 0.45}, {"member": "bare monoclinic ZrO₂(-111)", "note": "3d5/2 of surface Zr bonded to 6 O, and to Cl of the species; its sort is unchecked against measurements", "r²SCAN": 0.09, "HSE06": 0.09, "PBEsol": 0.07}, {"member": "bare bixbyite In₂O₃(111)", "note": "3d5/2 of surface In bonded to 5 O, and to Cl of the species; its sort is unchecked against measurements", "r²SCAN": -0.02, "HSE06": -0.04, "PBEsol": -0.01}, {"member": "bare hexagonal La₂O₃(0001)", "note": "1s of surface O bonded to 3 La, and to Si of the species; its own record has a doubt; its sort is unchecked against measurements. Its energy was slow to settle, as La₂O₃'s is without a hole too.", "r²SCAN": 2.62, "HSE06": 2.69, "PBEsol": 2.39}], "agreement": {"margin": 0.1, "all methods": {"on_each_member's_sign": {"agree": 4, "disagree": 0, "too_close_to_tell": 3}, "on_each_pair's_order": {"agree": 18, "disagree": 0, "too_close_to_tell": 3}}, "HSE06 against r²SCAN": {"on_each_member's_sign": {"agree": 4, "disagree": 0, "too_close_to_tell": 3}, "on_each_pair's_order": {"agree": 19, "disagree": 0, "too_close_to_tell": 2}, "mean_difference": 0.00857, "mean_absolute_difference_as_percent_of_the_mean_size": 4.4, "mean_absolute_difference_in_changes_between_members_as_percent_of_their_mean_size": 4.7}, "PBEsol against r²SCAN": {"on_each_member's_sign": {"agree": 4, "disagree": 0, "too_close_to_tell": 3}, "on_each_pair's_order": {"agree": 19, "disagree": 0, "too_close_to_tell": 2}, "mean_difference": -0.05, "mean_absolute_difference_as_percent_of_the_mean_size": 7.4, "mean_absolute_difference_in_changes_between_members_as_percent_of_their_mean_size": 8.3}}}]}